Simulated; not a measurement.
{"property": "core-level binding energies and their shifts (XPS)", "surface": "hydroxylated anatase TiO₂(001), with 4.7 terminal OH per nm²", "species": "What this step leaves on the surface.", "step": "Co-reactant's ligand exchange, on hydroxylated anatase TiO₂(001), with 4.7 terminal OH per nm²: first TiCl₄ binds at O–H and loses Cl as HCl; and in this step H₂O replaces the grafted group's Cl with OH, releasing HCl", "equation": "O–TiCl₃* + H₂O → O–TiCl₂(OH)* + HCl", "notation": "A star marks what is bound to the surface. The atoms before a grafted atom count the surface's hydrogens that its ligands have taken, and it may be bonded to more.", "molecules": ["TiCl₄, titanium tetrachloride", "H₂O, water", "HCl, hydrogen chloride"], "structure_from": "r²SCAN+rVV10 in our DFT code relaxed it, after a search with a learned potential. Nothing here shows that the step occurs, and the product may have lower forms.", "series": ["Core levels after a step on several surfaces: first TiCl₄ binds at X–H and loses Cl as HCl; and in this step H₂O replaces the grafted group's Cl with OH, releasing HCl, changing the surface", "Core levels after a step on hydroxylated anatase TiO₂(001), with 4.7 terminal OH per nm²: first TiL₄ binds at O–H and loses L as HL; and in this step H₂O replaces the grafted group's L with OH, releasing HL, changing the ligand L", "Core levels after a step on hydroxylated anatase TiO₂(001), with 4.7 terminal OH per nm²: H₂O replaces one Cl of grafted TiCl₄, changing the number of ligands lost to the surface before"], "slab": "The slab was cut from the bulk crystal, with 4 trilayers, of which the lowest 2 are held. Split water has opened every third row of its Ti–O–Ti bridges, at places that were sought with the learned potential PET-MAD and ranked in r²SCAN+rVV10. Its back has the same ending, which is held too. Here its cell has 79 O, 37 Ti, 12 H and 2 Cl in all, on 1.28 nm², which makes 0.78 of the added species per nm². The spacing of the opened rows is this cell's, and the slab leaves out the real clean face's reconstruction. One OH in six gives no hydrogen bond.", "definition": "A binding energy is the energy that takes one electron out of that atom's core shell, with the other electrons relaxed and the nuclei held, as in the main line of an X-ray photoelectron spectrum (XPS). It counts from the clean face's vacuum level, with the substrate's own lines held where they are on the clean face, as spectra are aligned in practice. A measured spectrum counts from the sample's Fermi level, and so lies several eV lower, so it's the distances between the lines here, the substrate's included, that compare with one. A shift is this line less the other, so that a positive one is a higher binding energy. Its initial-state part is the change in the depth of the shell's Kohn–Sham level without a hole, and its final-state part is the rest, which is negative where the hole is better screened. Satellites, multiplets and vibrations are left out.", "method": "Plane-wave PAW DFT in VASP 6.6.1, in r²SCAN, HSE06 and PBEsol, all on that one structure, with a cutoff of 450 eV, real-space projectors, Gaussian smearing of 0.05 eV, a shifted 2×2 mesh, and the Coulomb kernel cut off across the vacuum. The PAW files are O, Ti_sv, H and Cl_GW. Each energy is the difference of two self-consistent total energies, with and without the hole (ΔSCF). The hole is spherical and has no spin, and the rest of the core is frozen. The runs have no spin. The electron leaves the slab. Our own classical correction turns the thin slab, with a hole in every cell, into a thick solid with one hole. It treats the hole as a charge in a layered dielectric (after Komsa and Pasquarello, Phys. Rev. Lett. 110, 095505, 2013), whose permittivity is the slab's own answer to a field in r²SCAN. With a hole the bands' fillings are held, with few or no empty bands, so VASP's warnings of too few bands and of their order are expected. The energy is minimised until a step gains under 3 meV, or for at most 16 steps (twice, if those still gain over 30), in PBEsol from the ground state's orbitals, and then in each other functional from the last one's. That aims at the state which grows out of the ground state, though where the hole pulls an empty level down, electrons can drift into it. HSE06 took one point of that mesh, plus r²SCAN's change from there to the whole mesh. Charges are Bader's, from critic2, and count the hole's own. They're only a rough guide to a shift, since a hole makes its atom's basin swell, and the border between two atoms of one element moves easily. So a species' gain of Bader electrons overstates what the hole draws from the slab, most of all where its atom is bonded to the surface. A bond here is a distance within about 0.4 Å of the sum of two covalent radii.", "scale": "The calculation gives only differences, so each functional is made to match one measured line of each element, which no shift depends on: Ti 2p3/2 at 453.8 eV from the Fermi level in titanium (as given by the X-Ray Data Booklet), with HSE06 made to match r²SCAN on TiCl4 gas instead; O 1s at 539.9 eV in H2O gas (as given by Ozaki et al., 2016); Cl 2p3/2 at 207.39 eV in HCl gas (as given by Beach, 1985). ", "known_errors": "Our lab check was on OH, water and small molecules on oxides, half of them on TiO₂. r²SCAN missed 14 measured shifts between two lines of one element in one sample by 0.30 eV on average, or 11% of their mean size (HSE06 by 0.31 eV and PBEsol by 0.29 eV), and by 1.1 at most, and had the right sign in 14 of the 14 of 0.2 eV or more. It missed 4 distances between lines of unlike elements by 0.34 eV on average, or 0.16% (HSE06 by 0.26 eV and PBEsol by 0.53 eV), and by 0.5 at most. That met our own marks. It had no case like this one, with such a species on this sort of substrate, so these values' errors may be larger. A transition metal's own line in a compound is less sure: r²SCAN missed 6 measured shifts of Ti, Cr, Fe and Co between gases by 0.45 eV on average, or 18% (HSE06 by 0.30 eV). The scale of Ti is set in a metallic crystal, and carries over to other materials less well. On such scales r²SCAN's binding energies of gases were off from measurements by -0.1 to +0.1 eV for Sn, -1.2 to -0.3 eV for Ti, -1.1 to -0.3 eV for Cr, +0.3 to +0.4 eV for Fe and +0.2 to +0.9 eV for Co (at most 0.3%), and no other element was tested. A distance between such a line and another element's has that error too, and shifts between like compounds should be surer. On the molecules by which we chose the PAW files, r²SCAN's shifts differed on average from those of all-electron PySCF, whose whole core relaxes, by 0.09 eV for Ti (3%; 3 molecules; 0.10 eV in the final-state part alone), 0.03 eV for O (2%; 8 molecules; 0.05 eV in the final-state part alone) and 0.09 eV for Cl (3%; 7 molecules; 0.03 eV in the final-state part alone). In tests on a few insulators and semiconductors, a line moved by 0.03 eV on average and 0.16 at most with the holes twice as far apart, at the same coverage (21 holes, in PBEsol); by 0.03 eV on average and 0.10 at most with a thicker slab (9 holes, in PBEsol); by 0.01 eV on average and 0.08 at most with a finer k-mesh (15 holes, in PBEsol); by 0.03 eV on average and 0.13 at most with a cutoff of 600 eV and exact projectors (9 holes, in r²SCAN). Between our thin slabs of one compound, the distance of the substrate's own lines from each other varies by up to about 0.4 eV (0.7 in SrTiO₃). No shift of a surface species from a free molecule was checked against measurements, and such a one also has the error of the face's vacuum level. The lines are for this coverage, and include the field of the species in the other cells. In three PBEsol tests outside metals, a quarter of the coverage moved a line by 0.14 to 0.37 eV, or 14 to 27% of the species' change to the vacuum level. A line also depends on its structure: bonds 0.02 Å shorter moved one molecule's Hf 4f by 0.22 eV.", "doubts_on_the_structure": ["Each line's atom is described by its bonds in the structure that was used."], "not_calculated": "The lines of 1 further sort of atom in or beside the species.", "substrate": {"about": "Its own lines are of a hole on one atom near the clean slab's middle, which is only 5 Å under its outermost atoms, moved by their initial-state shifts to the mean of that element's atoms there.", "binding_energy_eV": {"Ti 2p3/2": {"r²SCAN": 463.5, "HSE06": 463.84, "PBEsol": 463.03}, "O 1s": {"r²SCAN": 535.65, "HSE06": 535.76, "PBEsol": 535.69}}, "standard_deviation_of_those_atoms'_levels_in_r²SCAN_eV": {"Ti": 0.06, "O": 0.12}, "electronic_permittivity_in_the_slab's_middle_in_r²SCAN": 5.7, "change_of_the_vacuum_level_from_the_clean_face's_in_r²SCAN_eV": 0.02}, "lines": [{"line": "Ti 2p3/2", "atom": "Ti1", "which_is": "Ti in Cl2HOTi, bonded to O and 2 Cl, and to 2 O of the surface", "atoms_like_it_with_itself": 1, "bond_lengths_ang": {"O": [2.04], "Cl": [2.24, 2.24], "surface O": [1.79, 1.92]}, "height_over_the_clean_face's_outermost_heavy_atom_ang": 0.8, "binding_energy_eV": {"r²SCAN": 463.34, "HSE06": 463.48, "PBEsol": 462.91}, "shifts": [{"from": "the substrate's own line", "eV": {"r²SCAN": -0.16, "HSE06": -0.36, "PBEsol": -0.12}, "initial-state_part_in_r²SCAN_eV": -0.48, "final-state_part_in_r²SCAN_eV": 0.32}, {"from": "free TiCl4's Ti bonded to 4 Cl", "eV": {"r²SCAN": -1.62, "HSE06": -1.48, "PBEsol": -1.64}, "initial-state_part_in_r²SCAN_eV": -0.42, "final-state_part_in_r²SCAN_eV": -1.2}], "in_r²SCAN": {"bader_charge_without_and_with_the_hole_e": [2.16, 1.93], "species'_gain_of_bader_electrons_with_the_hole": 0.63, "correction_for_the_hole's_images_already_included_eV": 2.65}}, {"line": "O 1s", "atom": "O2", "which_is": "O in Cl2HOTi, bonded to H and Ti, and to Ti of the surface", "atoms_like_it_with_itself": 1, "bond_lengths_ang": {"H": [0.96], "Ti": [2.04], "surface Ti": [1.96]}, "height_over_the_clean_face's_outermost_heavy_atom_ang": 0.4, "binding_energy_eV": {"r²SCAN": 537.36, "HSE06": 537.46, "PBEsol": 537.3}, "shifts": [{"from": "the substrate's own line", "eV": {"r²SCAN": 1.71, "HSE06": 1.7, "PBEsol": 1.62}, "initial-state_part_in_r²SCAN_eV": 0.37, "final-state_part_in_r²SCAN_eV": 1.34}, {"from": "free H2O's O bonded to 2 H", "eV": {"r²SCAN": -2.54, "HSE06": -2.44, "PBEsol": -2.6}, "initial-state_part_in_r²SCAN_eV": 1.07, "final-state_part_in_r²SCAN_eV": -3.61}], "in_r²SCAN": {"bader_charge_without_and_with_the_hole_e": [-1.26, -0.79], "species'_gain_of_bader_electrons_with_the_hole": 0.31, "correction_for_the_hole's_images_already_included_eV": 2.58}}, {"line": "Cl 2p3/2", "atom": "Cl3", "which_is": "Cl in Cl2HOTi, bonded to Ti", "atoms_like_it_with_itself": 2, "bond_lengths_ang": {"Ti": [2.24]}, "height_over_the_clean_face's_outermost_heavy_atom_ang": 2.0, "binding_energy_eV": {"r²SCAN": 204.31, "HSE06": 204.39, "PBEsol": 204.28}, "shifts": [{"from": "free TiCl4's Cl bonded to Ti", "eV": {"r²SCAN": -1.72, "HSE06": -1.68, "PBEsol": -1.75}, "initial-state_part_in_r²SCAN_eV": -0.63, "final-state_part_in_r²SCAN_eV": -1.09}], "in_r²SCAN": {"bader_charge_without_and_with_the_hole_e": [-0.58, 0.09], "species'_gain_of_bader_electrons_with_the_hole": 0.27, "correction_for_the_hole's_images_already_included_eV": 2.82}}, {"line": "Ti 2p3/2", "atom": "Ti4", "which_is": "surface Ti bonded to 5 O, and to O of the species", "atoms_like_it_with_itself": 1, "bond_lengths_ang": {"O": [1.81, 1.92, 1.92, 2.06, 2.11], "species O": [1.96]}, "height_over_the_clean_face's_outermost_heavy_atom_ang": -1.5, "binding_energy_eV": {"r²SCAN": 463.62, "HSE06": 463.95, "PBEsol": 463.15}, "shifts": [{"from": "the substrate's own line", "eV": {"r²SCAN": 0.12, "HSE06": 0.11, "PBEsol": 0.11}, "initial-state_part_in_r²SCAN_eV": -0.01, "final-state_part_in_r²SCAN_eV": 0.13}], "in_r²SCAN": {"bader_charge_without_and_with_the_hole_e": [2.34, 2.13], "correction_for_the_hole's_images_already_included_eV": 2.37}}, {"line": "O 1s", "atom": "O5", "which_is": "surface O bonded to 2 Ti, and to Ti of the species", "atoms_like_it_with_itself": 1, "bond_lengths_ang": {"Ti": [1.88, 2.11], "species Ti": [1.92]}, "height_over_the_clean_face's_outermost_heavy_atom_ang": -1.1, "binding_energy_eV": {"r²SCAN": 535.96, "HSE06": 536.05, "PBEsol": 536.0}, "shifts": [{"from": "the substrate's own line", "eV": {"r²SCAN": 0.31, "HSE06": 0.29, "PBEsol": 0.31}, "initial-state_part_in_r²SCAN_eV": 0.13, "final-state_part_in_r²SCAN_eV": 0.18}], "in_r²SCAN": {"bader_charge_without_and_with_the_hole_e": [-1.14, -0.74], "correction_for_the_hole's_images_already_included_eV": 2.48}}, {"line": "O 1s", "atom": "O6", "which_is": "surface O bonded to Ti, and to Ti of the species", "atoms_like_it_with_itself": 1, "bond_lengths_ang": {"Ti": [1.88], "species Ti": [1.79]}, "height_over_the_clean_face's_outermost_heavy_atom_ang": 0.4, "binding_energy_eV": {"r²SCAN": 535.75, "HSE06": 535.83, "PBEsol": 535.83}, "shifts": [{"from": "the substrate's own line", "eV": {"r²SCAN": 0.1, "HSE06": 0.07, "PBEsol": 0.14}, "initial-state_part_in_r²SCAN_eV": -0.12, "final-state_part_in_r²SCAN_eV": 0.22}], "in_r²SCAN": {"bader_charge_without_and_with_the_hole_e": [-1.06, -0.69], "correction_for_the_hole's_images_already_included_eV": 2.58}}, {"line": "O 1s", "atom": "O7", "which_is": "surface O bonded to H and 2 Ti", "atoms_like_it_with_itself": 1, "bond_lengths_ang": {"H": [0.97], "Ti": [1.93, 2.19]}, "height_over_the_clean_face's_outermost_heavy_atom_ang": -1.1, "binding_energy_eV": {"r²SCAN": 537.18, "HSE06": 537.27, "PBEsol": 537.1}, "shifts": [{"from": "the substrate's own line", "eV": {"r²SCAN": 1.53, "HSE06": 1.52, "PBEsol": 1.41}, "initial-state_part_in_r²SCAN_eV": 0.34, "final-state_part_in_r²SCAN_eV": 1.19}], "in_r²SCAN": {"bader_charge_without_and_with_the_hole_e": [-1.29, -0.83], "correction_for_the_hole's_images_already_included_eV": 2.42}}], "agreement_of_the_functionals": {"shifts_whose_sign_they_agree_on": 8, "shifts_whose_sign_they_disagree_on": 0, "other_shifts_within_0.1_eV_of_zero_in_one_or_more": 1, "their_mean_span": "0.10 eV, or 10% of the shifts' mean size"}, "clean_face's_top_atoms'_binding_energies_in_r²SCAN_eV": ["O bonded to H and Ti, 0.1 Å deep: 536.17", "O bonded to H and Ti, 0.1 Å deep: 536.97", "Ti bonded to 5 O, 1.7 Å deep: 463.21", "O bonded to 2 Ti, 0.9 Å deep: 535.73", "O bonded to 3 Ti, 1.9 Å deep: 535.79", "O bonded to 3 Ti, 3.5 Å deep: 535.63"], "structure": {"about": "In Å, with z along the outward normal. The atoms with lines are numbered, and the rest of the species and the slab's nearest atoms follow.", "cell_ang": [[11.325, 0.0, 0.0], [0.0, 11.325, 0.0], [0.0, 0.0, 24.0]], "atoms": ["Ti1 0.00 0.00 0.00", "O2 -0.01 2.00 -0.36", "Cl3 -1.90 0.06 1.19", "Ti4 0.00 2.27 -2.31", "O5 0.00 0.20 -1.91", "O6 0.01 -1.74 -0.43", "O7 0.00 -3.80 -1.86", "Cl 1.90 0.08 1.18", "H -0.01 2.75 0.24", "H 0.01 -3.67 -0.90", "O 0.00 4.04 -1.95", "Ti 0.00 -1.65 -2.31", "O -1.85 2.10 -2.80", "O 1.85 2.10 -2.79", "Ti 0.00 -5.58 -2.60", "O 0.00 2.14 -4.37", "H -3.30 -1.82 0.04", "H 3.31 -1.82 0.04", "O 1.89 -1.66 -2.75", "O -1.89 -1.66 -2.75", "O -1.91 -5.59 -2.84", "O 1.91 -5.59 -2.84", "O 0.00 -5.46 -4.43", "Ti -1.83 2.07 -4.78", "Ti 1.83 2.06 -4.77", "O 0.00 -1.82 -4.33", "O 3.74 0.39 -1.78", "O -3.74 -2.24 -0.72", "O -3.73 0.39 -1.79", "O 3.74 -2.24 -0.72"]}, "run_times": ["the ground state of a slab in VASP, in PBEsol and then r²SCAN, with its answer to a field (130 atoms): 1,701 s on 16 vCPUs (AMD EPYC).", "the ground state of a slab in VASP, in PBEsol and then r²SCAN and then HSE06 (130 atoms): 4,284 s on 16 vCPUs (Intel Xeon).", "a core hole of a slab in VASP, in PBEsol and then r²SCAN, 7 runs (130 atoms): 650 to 1,223 s each on 16 vCPUs (AMD EPYC, Intel Xeon).", "a core hole of a slab in VASP, in PBEsol and then r²SCAN and then HSE06, 7 runs (130 atoms): 1,678 to 3,238 s each on 16 vCPUs (AMD EPYC, Intel Xeon)."]}